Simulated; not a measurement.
{"formula": "TiTcRhSn", "space_group": "F-43m", "property": "plasma frequency and Fermi velocity", "method": {"name": "r²SCAN", "program": "The DFT code and BoltzTraP2 26.3.1", "known_error": "In our tests on 28 metals, its plasma frequencies missed the measured ones by 13% in the median and were mostly too high, most of all in the magnets Fe and FeSn, at 1.7 and 2.6 times the measured."}, "notes": ["BoltzTraP2 interpolated the bands from 4735 irreducible k-points. The sums over the Fermi surface are at 300 K, without spin–orbit coupling. The plasma frequency is Drude's, unscreened. All electrons are taken to have one mean free path λ, which isn't calculated. Correlations that make electrons heavier are left out."], "caution": "Some of these results are doubtful; see the notes after them.", "structure": {"cell": {"a": 6.291}, "sites": [["Ti", "4a", 0, 0, 0], ["Tc", "4c", 0.25, 0.25, 0.25], ["Rh", "4d", 0.75, 0.75, 0.75], ["Sn", "4b", 0.5, 0.5, 0.5]], "relaxed_in": "r²SCAN", "starting_structure": "a calculated one from the Open Quantum Materials Database"}, "values": {"plasma_frequency_eV": 0.38, "rms_fermi_velocity_1e5_m_per_s": 2.29, "resistivity_times_mean_free_path_1e-16_ohm_m2": 964}, "ground_state": {"method": "r²SCAN", "program": "dft", "energy_above_hull_meV_per_atom": 0, "magnetic_order": "none"}, "notes_on_the_results": {"notes": ["On their own k-mesh, these sums have 0.017 states per eV and atom at the Fermi level.", "In this method it has few carriers, whose number rests on a slight overlap of the bands, so these figures are only rough.", "The remaining notes are on the crystal's structure and ground state.", "The ground state's bands, in r²SCAN, touch or overlap only slightly, and that functional can close a real gap."]}, "run_times": {"this_property": ["r²SCAN single point with band energies, 9 runs (4 atoms, 9×9×9 k-mesh): from 12 s (bands at 56 k-points) to 37 s (bands at 320 k-points) on 4 vCPUs (Intel Xeon), summing to 3.7 min.", "r²SCAN single point with band energies, 3 runs (4 atoms, 9×9×9 k-mesh): from 16 s (bands at 2,367 k-points) to 26 s (bands at 1,771 k-points) on 16 vCPUs (Intel Xeon), summing to 60 s.", "BoltzTraP2, band interpolation and Boltzmann transport, 5 runs (4 atoms, 6 bands): from 6 s (56 irreducible k-points) to 58 s (1,771 irreducible k-points) on 4 vCPUs (AMD EPYC), summing to 92 s.", "BoltzTraP2, band interpolation and Boltzmann transport (4 atoms, 6 bands, 4,735 irreducible k-points): 4.0 min on 32 vCPUs (Intel Xeon).", "Together these used 2.8 vCPU-hours."]}}